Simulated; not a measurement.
{"formula": "InOF", "space_group": "Pmmn", "property": "orbital make-up of the electronic states", "method": {"name": "r²SCAN+rVV10, with Löwdin's projections of the states", "program": "our DFT code", "known_error": "In our tests on 61 crystals, our DFT code and VASP agreed within 0.05 eV on a centre and 1 point on a share nine times in ten, but another choice of orbitals often changes a share by 10 to 60% of itself, and typically moves a centre by 0.1 eV, or by 0.3 for an early metal's d and 0.7 for a metal's p."}, "notes": ["Our DFT code projects the states on free atoms' orbitals, made orthogonal by Löwdin's method, and our own script averages over energy, so counts and shares are approximate.", "A shell's centre is the mean energy of the middle 80% of its filled states, over all its element's atoms, and its marks are the means around their 10% and 90% points. Its count includes its share of the bonds, so a formally empty shell has one too.", "What a shell has below the lowest energy that is counted, as in the 2s bands of N, O and F, is left out, so its count can be short.", "Energies are from the valence-band top, and states are counted down to −12 eV, or −17 for In 5s. A shell may have gaps between its marks, so its centre is a mean and needn't be a level. Weight in a distant band can pull a mark far out, and the centre too.", "The shares of the highest filled and the lowest empty state are means over any states that are degenerate with them. Those within 0.3 eV can differ, since a flatter band nearby can outweigh that state.", "The rest of the states lies in shells that aren't named, such as most elements' outer s, or in no orbital, as between the atoms.", "These states are calculated without spin–orbit coupling, which would split In 5p.", "The remaining notes are on the crystal's structure and ground state.", "The gap of an oxide of Zn, Cd, In or tetravalent Sn in r²SCAN+rVV10 is often half the real one."], "caution": "The crystal's structure or ground state is in some doubt; see the notes after the results.", "structure": {"origin_choice": 2, "cell": {"a": 3.394, "b": 4.038, "c": 5.577}, "sites": [["In", "2a", 0.25, 0.25, 0.1849], ["O", "2b", 0.25, 0.75, 0.0751], ["F", "2b", 0.25, 0.75, 0.5799]], "relaxed_in": "r²SCAN+rVV10", "starting_structure": "a guess, made by putting other elements into a known structure and scaling its cell"}, "values": {"filled_shells": {"In 5s": {"electrons_per_atom": 0.5, "centre_eV": -4.93, "lower_mark_eV": -5.9, "upper_mark_eV": -2.4}, "In 5p": {"electrons_per_atom": 0.6, "centre_eV": -3.32, "lower_mark_eV": -4.7, "upper_mark_eV": -1.2}, "O 2p": {"electrons_per_atom": 4.9, "centre_eV": -1.77, "lower_mark_eV": -4.5, "upper_mark_eV": -0.3}, "F 2p": {"electrons_per_atom": 5.5, "centre_eV": -3.64, "lower_mark_eV": -5.2, "upper_mark_eV": -2.2}}, "shares_within_0.3_eV_of_the_valence_band_top_percent": {"O 2p": 92, "F 2p": 2, "In 5p": 1, "In 5s": 1, "the rest": 4}, "shares_within_0.3_eV_of_the_conduction_band_bottom_percent": {"In 5s": 66, "In 5p": 6, "F 2p": 4, "O 2p": 3, "the rest": 21}, "shares_of_the_highest_filled_state_percent": {"O 2p": 92, "F 2p": 3, "In 5p": 1, "the rest": 4}, "shares_of_the_lowest_empty_state_percent": {"In 5s": 72, "F 2p": 3, "In 5p": 3, "the rest": 22}}, "ground_state": {"method": "r²SCAN+rVV10", "program": "our DFT code", "energy_above_hull_meV_per_atom": 70, "magnetic_order": "none"}, "notes_on_the_results": {"notes": ["The remaining notes are on the crystal's structure and ground state.", "The crystal's relaxation moved far from the starting structure.", "The crystal lies 70 meV per atom above another structure of this formula, one from the Materials Project in space group Fddd."]}, "run_times": {"this_property": ["Our DFT code, r²SCAN+rVV10 single point with density of states (6 atoms, 240 k-points, 2,240-point k-mesh for the density of states): 8 s on 16 vCPUs (AMD EPYC)."]}}